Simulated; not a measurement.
{"formula": "Y2RhSe", "space_group": "Cmcm", "property": "Bader charges", "method": {"name": "r²SCAN, with Bader's analysis of the density", "program": "our DFT code", "known_error": "In our tests on over 100 crystals, our DFT code's and VASP's mean charges of an element differed by 0.01 e in the median, and by about 0.3 e at most, in perchlorates, where our DFT code's match a calculation with all the electrons."}, "notes": ["Sites are numbered by element in the order of the structure's list, and are given only where an element's atoms differ by 0.05 e or more.", "A Bader charge is not an oxidation state: in a salt it's usually smaller, and in an alloy it also counts how the atoms share the space.", "Our own script averages the atoms' charges, and gives any maximum of the density on a bond between two like atoms of a non-metal or metalloid to those atoms.", "Electrons between the atoms, as in an electride, count as an atom's unless the density has a maximum there."], "values": {"mean_charges_e": {"Y": 1.69, "Rh": -1.88, "Se": -1.51}, "charges_of_unlike_sites_e": {"Y1": 1.65, "Y2": 1.74}, "mean_basin_volumes_Å3": {"Y": 15.8, "Rh": 28.9, "Se": 31.3}}, "structure": {"cell": {"a": 3.927, "b": 22.395, "c": 4.173}, "sites": [["Y", "4c", 0, 0.0613, 0.25], ["Y", "4c", 0, 0.3292, 0.25], ["Rh", "4c", 0, 0.4551, 0.25], ["Se", "4c", 0, 0.1936, 0.25]], "relaxed_in": "r²SCAN", "starting_structure": "a calculated one from the Alexandria database"}, "ground_state": {"method": "r²SCAN", "program": "our DFT code", "energy_above_hull_meV_per_atom": 24, "magnetic_order": "none"}, "run_times": {"this_property": ["Our DFT code, r²SCAN single point with Bader charges (8 atoms, 560 k-points): 18 s on 4 vCPUs (AMD EPYC)."]}}